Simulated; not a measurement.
{"formula": "Ni2CuZn9", "space_group": "P-1", "property": "electric field gradients and quadrupole couplings", "method": {"name": "r²SCAN", "program": "our DFT code", "known_error": "In our tests on 74 crystals, 83 quadrupole couplings of various elements lay typically 10% from the measured ones, and within 25% four times in five, though small ones can be far off."}, "notes": ["The gradients are for atoms at rest. Vzz is the tensor's principal value of largest size. A coupling is the size of eQVzz/h, for the isotope's tabulated quadrupole moment Q (Stone, IAEA, INDC(NDS)-0833, 2021). A site's number counts its element's sites in the structure's order.", "The gradient at Ni is less sure than the known error says. In our repeats of gradients over 0.3 × 10²¹ V/m² that passed our other checks, our DFT code's and VASP's sizes differed by over a quarter at 17 of 48 sites of Ni and 12 of 44 of Ir, against 4% of all others."], "caution": "Some of these results are doubtful; see the notes after them.", "values": {"sites": {"Ni": {"Vzz_1e21_V_per_m2": -1.76, "asymmetry": 0.51, "isotope": "61Ni", "quadrupole_coupling_size_MHz": 6.88, "highest_NQR_line_MHz": 3.58}, "Cu": {"Vzz_1e21_V_per_m2": -1.67, "asymmetry": 0.31, "Vzz_axis": "at 49° to its shortest bond (to Zn)", "isotope": "63Cu", "quadrupole_coupling_size_MHz": 8.88, "highest_NQR_line_MHz": 4.51}, "Zn1": {"Vzz_1e21_V_per_m2": -5.51, "asymmetry": 0.26, "isotope": "67Zn", "quadrupole_coupling_size_MHz": 16.3, "highest_NQR_line_MHz": 4.82}, "Zn2": {"Vzz_1e21_V_per_m2": 2.01, "asymmetry": 0.61, "isotope": "67Zn", "quadrupole_coupling_size_MHz": 5.93, "highest_NQR_line_MHz": 1.67}, "Zn3": {"Vzz_1e21_V_per_m2": 2.44, "asymmetry": 0.33, "isotope": "67Zn", "quadrupole_coupling_size_MHz": 7.19, "highest_NQR_line_MHz": 2.11}, "Zn4": {"Vzz_1e21_V_per_m2": 2.14, "asymmetry": 0.93, "isotope": "67Zn", "quadrupole_coupling_size_MHz": 6.32, "highest_NQR_line_MHz": 1.69}, "Zn5": {"Vzz_1e21_V_per_m2": 2.4, "asymmetry": 0.67, "isotope": "67Zn", "quadrupole_coupling_size_MHz": 7.08, "highest_NQR_line_MHz": 1.98}}}, "structure": {"cell": {"a": 4.914, "b": 4.889, "c": 6.591, "alpha": 82.21, "beta": 82.48, "gamma": 94.72}, "sites": [["Ni", "2i", 0.2568, 0.8989, 0.5792], ["Cu", "1a", 0, 0, 0], ["Zn", "1h", 0.5, 0.5, 0.5], ["Zn", "2i", -0.0064, 0.6866, 0.3363], ["Zn", "2i", 0.2244, 0.2365, 0.2654], ["Zn", "2i", 0.2598, 0.5948, 0.9157], ["Zn", "2i", 0.487, 0.1507, 0.8215]], "relaxed_in": "r²SCAN", "starting_structure": "a calculated one from the Alexandria database"}, "ground_state": {"method": "r²SCAN", "program": "our DFT code", "energy_above_hull_meV_per_atom": 76, "magnetic_order": "none"}, "notes_on_the_results": {"notes": ["By Löwdin's projections, Cu's d orbitals hold 9.83 electrons, and dxy + dx²−y² − (dxz + dyz)/2 − dz² is 0.00, with z along the axis of Vzz. These counts move charge from anions to cations, so they compare only between sites with like neighbours, and to about 0.03 electron. A positive imbalance makes Vzz more positive, but uneven p orbitals, which aren't counted, often outweigh it.", "At Ni, Zn1, Zn2, Zn3, Zn4 and Zn5, a coarser mesh of k-points may change the gradient by up to a quarter, or by 0.04 × 10²¹ V/m² where it is small.", "Where the asymmetry is near 1, Vzz's sign and axis say little.", "The remaining notes are on the crystal's structure and ground state.", "The crystal's relaxation moved far from the starting structure."]}, "run_times": {"this_property": ["Our DFT code, r²SCAN single point with electric field gradients, 2 runs (12 atoms): 33 s (600 k-points) and 81 s (1,300 k-points) on 16 vCPUs.", "Our DFT code, r²SCAN single point (12 atoms, 600 k-points): 38 s on 16 vCPUs (AMD EPYC).", "Together these used 41 vCPU-minutes."]}}